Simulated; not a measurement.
{"material": "amorphous P₈Se₉₂", "family": "infrared chalcogenide glasses", "design": {"base": "Se", "second": "P", "second_percent": 8, "third": null, "third_percent": 0, "fourth": null, "fourth_percent": 0}, "nominal_atomic_percent": {"P": 8.0, "Se": 92.0}, "method": "A learned potential (a NEP) cooled 6 melts of about 100 atoms (starting temperature 1200 K) at 0.7 K/ps, under 0.3 GPa, and another, PET-MAD, annealed them. r²SCAN+rVV10 then relaxed each glass's atoms and volume at 0 K. The melts were cooled under a load, which was chosen to bring six trial glasses near their measured densities. So fast a quench leaves more disorder than a real glass has, and the composition may really crystallise or unmix. VASP then calculated the cells in r²SCAN+rVV10 at one k-point, without spin. A cell counts as relaxed if no force is over 0.15 eV/Å. A learned potential proposes how the ions follow a strain or a field, and directions in which it slides are pinned. That can leave one cell's modulus a fifth too high. The moduli are Voigt's averages, an upper bound. Neighbours are counted within 0.4 Å of the sum of their covalent radii but not across four-membered rings, and their means are over the atoms. The mean bond length averages each kind of bond's median. The formation energy is from the elements' crystals and molecules, whose runs had their own cutoff and k-meshes, with no correction. The electrons' responses are plain r²SCAN's. The spectrum is of independent electrons on a finer mesh, with the empty bands raised by HSE06's shift. Tauc's line is fitted where α is 100,000 to 400,000 per cm. The index is at 1550 nm, from that spectrum alone. The index leaves out the defects' absorption, below the Tauc gap or under 0.25 eV in r²SCAN. A nearly gapless cell's index can be a fifth from the others'.", "check_against_measurements": {"summary": "Against measurements on chalcogenide films and glasses, this method's mean error, and its root-mean-square error in a change, were: density 3% low and 4% (32 cases, and 1 with no value); Young's modulus 14% low and 20% (32 cases); index 7% high and 11% (18 cases); dielectric constant κ 4% high and 24% (8 cases, and 2 with no value); Tauc gap 22% low and 29% (27 cases). Over amorphous materials of all sorts, they were 1% high and 2% for 50 bond lengths, and 1% high and 13% for 53 coordination numbers. Between like materials the Tauc gap did no better than predicting no change. There were too few cases to judge dielectric constant κ. No formation energy or thermal conductivity was compared.", "properties": {"density": {"bar": "met", "least_change_taken_as_resolved": "10%"}, "Young's modulus": {"bar": "missed, with an error in a change of 20%, against a bar of 13% and 44% for predicting no change", "least_change_taken_as_resolved": "22%"}, "refractive index": {"bar": "missed, with an error in a change of 11%, against a bar of 3.5% and 22% for predicting no change", "least_change_taken_as_resolved": "13%"}, "mean bond length": {"bar": "missed, with an error in a change of 2.7% among films, against a bar of 2% and 22% for predicting no change", "least_change_taken_as_resolved": "4%"}, "mean coordination number": {"bar": "missed, with an error in a change of 13% (15% among films), against a bar of 10% and 69% for predicting no change", "least_change_taken_as_resolved": "17%"}}, "failed": {"Tauc gap, between like materials": "an error in a change of 29%, against a bar of 9% and 24% for predicting no change"}}, "remarks": ["Tauc's line is fitted to the cells' mean r²SCAN spectrum of independent electrons, raised by that much, where α is 100,000 to 400,000 cm⁻¹."], "density_g_per_cm3": {"mean": 4.05, "standard_error": 0.025, "cells": 6}, "youngs_modulus_gpa": {"mean": 11.949, "standard_error": 0.306, "cells": 6}, "refractive_index": {"mean": 2.651, "standard_error": 0.014, "cells": 4}, "static_dielectric_constant": {"mean": 8.884, "standard_error": 0.343, "cells": 3}, "tauc_gap_ev": {"mean": 1.503, "standard_error": 0.044, "cells": 4}, "mean_coordination": {"mean": 2.08, "standard_error": 0.0, "cells": 6}, "mean_bond_length_angstrom": {"mean": 2.339, "standard_error": 0.001, "cells": 6}, "formation_energy_ev_per_atom": {"mean": 0.077, "standard_error": 0.003, "cells": 6}, "reuss_lower_bound_on_youngs_modulus_gpa": 10.414, "neighbours": {"P": {"P": {"number": 0.042, "median_distance_angstrom": 2.242}, "Se": {"number": 3.292, "median_distance_angstrom": 2.29}}, "Se": {"P": {"number": 0.286, "median_distance_angstrom": 2.29}, "Se": {"number": 1.685, "median_distance_angstrom": 2.356}}}, "spectrum": {"note": "Near and below the gap it includes the defect states that so fast a quench leaves.", "photon_energy_ev": [0.5, 1.0, 1.5, 2.0, 2.5, 3.0, 3.5, 4.0, 4.5], "epsilon_2": [0.0, 0.662, 0.198, 1.446, 4.654, 6.882, 7.927, 8.162, 7.52]}, "notes_on_the_results": {"remarks": ["Cell 4 gave no response to a field. Its gap in r²SCAN is under 0.25 eV, which is too narrow for a finite field.", "HSE06's highest filled and lowest empty levels at Γ, which may be a defect's, lie 1.81, 1.65, 1.52, 0.22 eV apart in the cells. It puts the six levels on each side of the gap 0.57 eV further apart, on average, than r²SCAN does.", "The cells' own indices are 2.612, 2.680, 2.656, 2.655, and those cells' mean density is 4.075 g/cm³."]}, "run_times": ["melt and quench on a learned NEP in LAMMPS, and an anneal on PET-MAD-S 1.6, 6 runs (100 atoms): 929 to 1,191 s each on 4 vCPUs (AMD EPYC, Intel Xeon).", "r²SCAN+rVV10 relaxation in VASP, 6 runs (100 atoms): 508 to 1,974 s each on 16 vCPUs (AMD EPYC, Intel Xeon).", "r²SCAN response to a field in VASP, 3 runs (100 atoms): 3,141 to 3,358 s each on 16 vCPUs (AMD EPYC).", "r²SCAN+rVV10 force constants in VASP, 3 runs (100 atoms): 658 to 924 s each on 16 vCPUs (AMD EPYC).", "r²SCAN+rVV10 elastic constants in VASP, 6 runs (100 atoms): 680 to 2,019 s each on 16 vCPUs (AMD EPYC, Intel Xeon).", "HSE06 levels in VASP, 4 runs (100 atoms): 271 to 334 s each on 16 vCPUs (AMD EPYC).", "r²SCAN optical spectrum in VASP, 4 runs (100 atoms): 594 to 1,128 s each on 16 vCPUs (AMD EPYC).", "r²SCAN response to a field in VASP, with no result: 140 s on 16 vCPUs (AMD EPYC)."]}